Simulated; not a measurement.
{"material": "amorphous SiO₂/largely crystalline HfO₂ with an oxide layer of 75% Mg and 25% Y", "family": "dipole layers between amorphous silica and largely crystalline hafnia", "design": {"dopant": "Mg", "codopant": "Y", "share": 25}, "added_cations_1e14_per_cm2": {"Mg": 5.44, "Y": 1.81}, "method": "Learned potentials made this structure. NEP89 quenched the two films, and PET-MAD relaxed them, and then, with every mass set to 25 u, melted the middle of the stack at 5000 K, held it at 3200 K for 4.5 ps, cooled it to 1400 K in 9 ps and then to 100 K, and relaxed it. r²SCAN at 500 eV (PAW, Γ point, dipole correction) then relaxed it for up to 12 steps, towards 0.12 eV/Å. Atoms tagged 0 stayed where the potentials put them, and those tagged 2 moved as one body. The undoped stacks' and crystalline oxides' values were calculated beforehand in the DFT code, with the same PAW files. A threshold shift is the vacuum step of a blank, which is the same stack with a layer of HfO₂, less this stack's.", "check_against_measurements": "This method missed its check: for six elements, differences between mean shifts were 0.32 V off, where 0.25 was allowed and predicting no change gives 0.44. That supports a large change's direction, and not its size. The other quantities are unchecked. Measured with Y alone, in other stacks: −0.14 V for 0.1 nm of its oxide, and −0.22 V for 0.7 nm (Zheng et al., IEEE Transactions on Electron Devices, 2022).", "limits": "There is no silicon channel, gate metal or fixed charge, and the layer was put at the interface by hand. The potentials have no explicit long-range electrostatics. PET-MAD's energies favour large dipoles more than r²SCAN's do, so it probably exaggerates differences between layers. The slab's free faces can set its gap. The melt's height is fixed by an assumed volume for each oxide, which the added thickness mostly repeats.", "note": "This is one small glass. Its step scatters from glass to glass by 0.6 to 1.2 V, depending on the layer, so only the mean of many is a prediction. A state's shares are as the DFT code divides it among the atoms, and another division would give other shares.", "zero_of_the_shifts": "The blank only adds HfO₂ to HfO₂, which should shift nothing, yet its vacuum step lies 0.26 ± 0.05 V from that of the stack with no layer, for an unknown cause. So the zero of these shifts is unsure by about that much, and those from the blank were mostly more negative than the measured ones.", "threshold_shift_of_all_cells_V": {"mean": -0.3, "standard_error": 0.068, "cells": 128, "mean_from_the_stack_with_no_layer": -0.035}, "r2SCAN": {"vacuum_step_hafnia_less_silica_eV": -1.142, "slab_gap_eV": 4.493, "highest_filled_state_shares": {"O": 0.94, "Si": 0.01, "Hf": 0.03, "Y": 0.0, "Mg": 0.01}, "lowest_empty_state_shares": {"O": 0.39, "Si": 0.0, "Hf": 0.6, "Y": 0.0, "Mg": 0.0}, "threshold_shift_V": -0.378, "largest_force_left_eV_per_angstrom": 0.738, "dopants": {"Mg": {"effective_coordination_number": 4.19, "oxygen_bond_angstrom": 2.047, "share_of_its_oxygens_on_Si": 0.38, "share_of_its_oxygens_on_Hf": 0.62}, "Y": {"effective_coordination_number": 4.93, "oxygen_bond_angstrom": 2.291, "share_of_its_oxygens_on_Si": 0.45, "share_of_its_oxygens_on_Hf": 0.55}}, "Si_O_Si_bridges": 44, "oxygens_on_one_Si": 8, "O_O_bonds": 0}, "structure_from_the_learned_potentials": {"cell_angstrom": [10.5, 10.5, 28.0], "elements": "O Si O Si O O O Si O O Si Si O O Si Si O Si O Si O O O O O O Si O O Si Si O Si O O O O O O O O O Si O Si Si Si Si O O O O O O O O Si Si O O O O Si Si O O Si O O O O Si O O Hf O Hf O O O O O O O Hf Hf O Hf O O O O O O O O O O O Hf O Hf O O O Hf Hf O Hf O Hf O O O O Hf O O O O O Hf Hf Hf O Hf O Hf O O O O O Hf Hf O Hf Hf Hf O Hf O Hf O O O Y Mg Mg Mg O O O Mg Y Mg O Mg O O O", "tags": "10011010111001110001011000111001110010000001100101111000100010110011111012112111111111122212211122222221211122212221212122211111222121122221112211111111111111111", "positions_angstrom": [[5.358, 1.723, 11.803], [8.084, 5.656, 6.603], [2.458, 1.23, 7.8], [1.487, 2.001, 10.991], [4.066, 5.995, 9.91], [4.621, 7.228, 5.508], [2.29, 2.962, 9.914], [8.967, 0.831, 7.188], [3.104, 7.627, 13.458], [5.853, 8.029, 10.309], [4.446, 5.34, 11.34], [7.81, 8.662, 6.805], [7.625, 8.585, 8.438], [8.397, 6.734, 10.789], [1.756, 7.46, 12.536], [6.616, 9.233, 9.562], [8.011, 5.58, 8.232], [2.859, 3.557, 5.771], [8.404, 7.239, 6.277], [8.282, 7.025, 12.386], [5.014, 1.647, 7.246], [9.392, 8.148, 12.82], [9.71, 3.727, 12.934], [6.356, 9.006, 6.173], [0.539, 3.223, 7.968], [4.599, 8.04, 7.972], [6.264, 2.835, 10.976], [9.306, 4.444, 10.277], [5.056, 6.569, 12.243], [5.016, 5.669, 5.923], [3.93, 6.607, 8.398], [6.99, 10.224, 10.876], [1.249, 7.387, 9.294], [3.348, 4.67, 12.288], [9.648, 1.973, 6.239], [4.716, 5.544, 7.5], [1.522, 0.544, 10.276], [10.43, 6.488, 8.956], [6.643, 5.344, 5.839], [5.637, 10.237, 8.762], [2.336, 6.854, 8.156], [2.965, 3.714, 7.382], [6.07, 1.26, 8.393], [7.79, 2.681, 11.425], [5.568, 8.032, 11.896], [10.417, 3.417, 6.449], [4.815, 8.59, 6.443], [10.241, 9.492, 12.347], [9.85, 0.458, 8.482], [9.82, 9.75, 10.82], [6.741, 0.377, 13.528], [10.391, 2.249, 10.941], [1.708, 7.195, 10.888], [3.967, 4.629, 5.176], [7.546, 1.38, 7.746], [0.984, 8.976, 9.048], [6.016, 0.266, 12.121], [3.644, 0.997, 6.658], [3.87, 9.921, 6.228], [9.304, 4.615, 6.219], [5.712, 4.316, 11.225], [1.226, 3.705, 5.467], [9.029, 5.824, 9.527], [9.309, 3.327, 11.48], [8.76, 9.914, 6.4], [3.258, 1.998, 5.411], [0.269, 10.276, 9.609], [2.194, 1.998, 12.41], [5.987, 2.434, 9.46], [8.177, 5.889, 13.506], [9.71, 0.125, 13.315], [2.073, 2.758, 8.334], [10.293, 7.672, 17.156], [3.272, 9.115, 21.003], [8.65, 3.642, 16.895], [7.062, 10.025, 18.038], [1.519, 8.001, 21.288], [1.427, 5.244, 18.483], [1.52, 2.623, 19.25], [0.198, 2.407, 17.002], [6.994, 8.062, 12.704], [6.788, 7.576, 17.096], [5.025, 2.613, 19.247], [4.894, 4.204, 14.622], [3.281, 1.656, 18.68], [3.238, 6.461, 18.408], [10.14, 4.8, 16.13], [10.27, 0.088, 22.391], [8.518, 4.185, 22.817], [5.017, 4.185, 22.824], [5.041, 9.635, 15.627], [8.521, 1.38, 22.766], [1.522, 9.439, 22.815], [5.057, 7.669, 19.121], [4.064, 1.321, 14.376], [3.22, 2.905, 17.115], [10.269, 9.115, 21.002], [8.518, 9.437, 22.817], [5.019, 6.628, 22.767], [3.271, 5.335, 22.393], [10.266, 1.338, 20.806], [3.272, 0.084, 22.394], [1.516, 6.629, 22.76], [1.495, 9.96, 15.643], [1.515, 1.381, 22.763], [10.495, 1.382, 18.708], [10.244, 6.368, 18.728], [9.953, 10.253, 17.661], [6.77, 0.086, 22.393], [3.272, 3.865, 21.002], [8.518, 2.75, 21.291], [8.465, 2.316, 15.502], [6.766, 3.866, 21.003], [3.271, 1.338, 20.811], [5.02, 9.436, 22.82], [1.6, 4.085, 16.73], [6.764, 6.589, 20.811], [1.486, 7.75, 19.149], [6.767, 9.117, 21.001], [7.026, 4.787, 16.498], [10.269, 6.588, 20.807], [8.518, 8.001, 21.291], [6.768, 5.334, 22.395], [1.363, 9.072, 17.444], [4.954, 5.286, 18.238], [8.498, 8.783, 17.327], [6.119, 2.119, 16.829], [5.214, 9.011, 17.498], [1.522, 4.187, 22.817], [3.271, 6.588, 20.809], [5.023, 1.379, 22.769], [1.781, 0.2, 18.536], [8.521, 6.626, 22.761], [3.422, 3.051, 13.653], [6.735, 6.183, 18.549], [10.27, 3.863, 21.002], [5.019, 7.998, 21.292], [1.521, 2.75, 21.289], [10.27, 5.335, 22.39], [8.544, 7.715, 19.17], [6.526, 1.378, 18.583], [8.534, 9.585, 15.547], [5.018, 2.748, 21.294], [6.768, 1.34, 20.809], [3.258, 8.234, 17.287], [2.865, 5.724, 16.471], [3.256, 9.773, 14.331], [8.015, 9.485, 13.767], [5.053, 3.878, 16.712], [5.846, 0.984, 15.218], [1.282, 9.07, 12.622], [0.989, 6.342, 13.389], [4.669, 0.191, 18.431], [2.84, 5.835, 14.427], [9.973, 0.792, 15.387], [6.713, 4.965, 14.538], [8.503, 2.27, 18.779], [10.167, 5.106, 14.103], [8.595, 5.161, 18.591], [1.985, 3.927, 14.716], [4.887, 9.498, 12.28]]}, "structure_after_r2SCAN": {"cell_angstrom": [10.5, 10.5, 28.0], "elements": "O Si O Si O O O Si O O Si Si O O Si Si O Si O Si O O O O O O Si O O Si Si O Si O O O O O O O O O Si O Si Si Si Si O O O O O O O O Si Si O O O O Si Si O O Si O O O O Si O O Hf O Hf O O O O O O O Hf Hf O Hf O O O O O O O O O O O Hf O Hf O O O Hf Hf O Hf O Hf O O O O Hf O O O O O Hf Hf Hf O Hf O Hf O O O O O Hf Hf O Hf Hf Hf O Hf O Hf O O O Y Mg Mg Mg O O O Mg Y Mg O Mg O O O", "tags": "10011010111001110001011000111001110010000001100101111000100010110011111012112111111111122212211122222221211122212221212122211111222121122221112211111111111111111", "positions_angstrom": [[5.224, 1.696, 11.538], [8.084, 5.656, 6.603], [2.458, 1.23, 7.8], [1.365, 2.002, 10.976], [4.029, 5.956, 9.875], [4.621, 7.228, 5.508], [2.264, 2.901, 9.925], [8.967, 0.831, 7.188], [2.933, 7.847, 13.404], [5.814, 8.002, 10.289], [4.325, 5.332, 11.326], [7.81, 8.662, 6.805], [7.625, 8.585, 8.438], [8.36, 6.886, 10.742], [1.627, 7.582, 12.466], [6.6, 9.201, 9.552], [8.011, 5.58, 8.232], [2.859, 3.557, 5.771], [8.404, 7.239, 6.277], [8.164, 7.089, 12.356], [5.014, 1.647, 7.246], [9.189, 8.276, 12.885], [9.816, 3.522, 12.887], [6.356, 9.006, 6.173], [0.539, 3.223, 7.968], [4.599, 8.04, 7.972], [6.179, 2.875, 10.911], [9.23, 4.56, 10.386], [4.816, 6.617, 12.212], [5.016, 5.669, 5.923], [3.93, 6.607, 8.398], [6.986, 10.197, 10.84], [1.248, 7.395, 9.272], [3.16, 4.623, 12.151], [9.648, 1.973, 6.239], [4.716, 5.544, 7.5], [1.414, 0.505, 10.357], [10.43, 6.488, 8.956], [6.643, 5.344, 5.839], [5.637, 10.237, 8.762], [2.336, 6.854, 8.156], [2.965, 3.714, 7.382], [6.07, 1.26, 8.393], [7.692, 2.748, 11.462], [5.423, 8.046, 11.861], [10.417, 3.417, 6.449], [4.815, 8.59, 6.443], [10.031, 9.548, 12.241], [9.85, 0.458, 8.482], [9.683, 9.604, 10.679], [6.588, 0.536, 13.348], [10.278, 2.286, 10.735], [1.721, 7.247, 10.85], [3.967, 4.629, 5.176], [7.546, 1.38, 7.746], [0.984, 8.976, 9.048], [5.896, 0.286, 11.951], [3.644, 0.997, 6.658], [3.87, 9.921, 6.228], [9.304, 4.615, 6.219], [5.621, 4.337, 11.264], [1.226, 3.705, 5.467], [8.997, 5.906, 9.543], [9.235, 3.308, 11.42], [8.76, 9.914, 6.4], [3.258, 1.998, 5.411], [0.214, 10.232, 9.602], [1.904, 2.024, 12.481], [6.055, 2.539, 9.359], [8.113, 5.839, 13.34], [9.461, 0.313, 12.985], [2.073, 2.758, 8.334], [9.953, 8.082, 16.629], [2.95, 9.529, 20.576], [8.318, 4.12, 16.869], [6.703, 10.344, 17.723], [1.198, 8.415, 20.861], [1.179, 5.671, 18.411], [1.202, 3.078, 18.719], [-0.317, 2.729, 16.581], [6.826, 8.06, 12.716], [6.494, 7.974, 16.655], [4.728, 2.995, 18.798], [4.551, 4.518, 14.54], [2.993, 1.966, 18.279], [2.908, 6.899, 18.149], [9.928, 5.323, 16.426], [9.949, 0.502, 21.964], [8.198, 4.6, 22.39], [4.696, 4.599, 22.397], [4.754, 9.894, 15.212], [8.2, 1.794, 22.339], [1.201, 9.854, 22.388], [4.74, 8.097, 18.732], [3.896, 1.618, 14.182], [2.969, 3.182, 16.707], [9.948, 9.53, 20.574], [8.197, 9.852, 22.39], [4.698, 7.042, 22.34], [2.95, 5.749, 21.966], [9.946, 1.752, 20.379], [2.95, 0.499, 21.966], [1.195, 7.044, 22.333], [1.157, 10.497, 15.271], [1.194, 1.795, 22.336], [10.18, 1.692, 18.309], [9.94, 6.762, 18.235], [9.645, 10.42, 17.724], [6.449, 0.5, 21.966], [2.951, 4.28, 20.575], [8.197, 3.164, 20.864], [8.067, 3.474, 14.974], [6.444, 4.281, 20.576], [2.95, 1.753, 20.384], [4.699, 9.85, 22.393], [1.3, 4.371, 16.801], [6.443, 7.003, 20.384], [1.1, 8.193, 18.719], [6.446, 9.531, 20.574], [6.642, 5.206, 16.497], [9.948, 7.002, 20.38], [8.197, 8.415, 20.864], [6.447, 5.749, 21.968], [0.994, 9.481, 16.99], [4.598, 5.7, 18.03], [8.193, 9.223, 16.946], [6.003, 2.466, 16.45], [4.891, 9.336, 17.072], [1.201, 4.602, 22.39], [2.95, 7.003, 20.382], [4.702, 1.793, 22.342], [1.492, 0.612, 18.089], [8.2, 7.041, 22.334], [3.056, 3.317, 13.729], [6.392, 6.576, 18.148], [9.95, 4.278, 20.575], [4.698, 8.413, 20.865], [1.2, 3.164, 20.862], [9.949, 5.75, 21.963], [8.246, 8.112, 18.727], [6.22, 1.696, 18.218], [8.287, 10.469, 15.377], [4.698, 3.162, 20.866], [6.447, 1.755, 20.382], [2.907, 8.608, 16.885], [2.51, 5.972, 16.343], [2.903, 10.162, 13.988], [7.852, 9.666, 13.719], [4.76, 4.214, 16.612], [5.633, 1.193, 14.958], [1.075, 9.162, 12.519], [0.836, 6.459, 13.274], [4.364, 0.573, 17.939], [2.747, 6.124, 14.423], [9.555, 1.777, 14.594], [6.68, 4.779, 14.479], [8.186, 2.657, 18.456], [10.113, 5.112, 13.993], [8.237, 5.552, 18.446], [1.482, 4.162, 14.682], [4.765, 9.548, 12.115]]}, "run_times": ["melt and quench of 2 cells with the learned potential PET-MAD, 64 runs (161 atoms): 2,203 to 5,291 s each on 4 vCPUs (AMD EPYC, Intel Xeon).", "r²SCAN relaxation, 128 runs (161 atoms): 107 to 1,640 s each on 16 vCPUs (AMD EPYC, Intel Xeon).", "HSE06 single point, 4 runs (161 atoms): 355 to 599 s each on 16 vCPUs (AMD EPYC)."]}